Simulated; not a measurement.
{"formula": "Sc2NiZn", "space_group": "P4/mmm", "property": "plasma frequency and Fermi velocity", "method": {"name": "r²SCAN", "program": "The DFT code and BoltzTraP2 26.3.1", "known_error": "In our tests on 28 metals, its plasma frequencies missed the measured ones by 13% in the median and were mostly too high, most of all in the magnets Fe and FeSn, at 1.7 and 2.6 times the measured."}, "notes": ["BoltzTraP2 interpolated the bands from 676 irreducible k-points. The sums over the Fermi surface are at 300 K, without spin–orbit coupling. The plasma frequency is Drude's, unscreened. All electrons are taken to have one mean free path λ, which isn't calculated. Correlations that make electrons heavier are left out."], "caution": "The crystal's structure or ground state is in some doubt; see the notes after the results.", "values": {"plasma_frequency_eV": 4.91, "rms_fermi_velocity_1e5_m_per_s": 4.84, "resistivity_times_mean_free_path_1e-16_ohm_m2": 10.2, "lowest_plasma_frequency_eV": 4.75, "highest_plasma_frequency_eV": 5.22, "resistivity_times_mean_free_path_along_best_axis_1e-16_ohm_m2": 9.04, "resistivity_times_mean_free_path_along_worst_axis_1e-16_ohm_m2": 11.0}, "structure": {"cell": {"a": 4.562, "c": 3.259}, "sites": [["Sc", "2e", 0, 0.5, 0.5], ["Ni", "1a", 0, 0, 0], ["Zn", "1c", 0.5, 0.5, 0]], "relaxed_in": "r²SCAN", "starting_structure": "a calculated one from the Alexandria database"}, "ground_state": {"method": "r²SCAN", "program": "dft", "energy_above_hull_meV_per_atom": 30, "magnetic_order": "none"}, "notes_on_the_results": {"notes": ["The plasma frequency is 4.75 eV in the ab plane and 5.22 along c, with a root mean square of 4.91. On their own k-mesh, these sums have 0.67 states per eV and atom at the Fermi level.", "The resistivity times λ is 11.0 × 10⁻¹⁶ Ω m² in the ab plane and 9.04 along c, with a harmonic mean of 10.2.", "The remaining notes are on the crystal's structure and ground state.", "The crystal lies 30 meV per atom above another structure of this formula, one from Alexandria in space group P4/mmm too but with its atoms arranged differently."]}, "run_times": {"this_property": ["r²SCAN single point with band energies, 5 runs (4 atoms, 648 k-points): from 12 s (bands at 320 k-points) to 20 s (bands at 676 k-points) on 4 vCPUs (Intel Xeon), summing to 75 s.", "BoltzTraP2, band interpolation and Boltzmann transport, 3 runs (4 atoms, 4 bands): from 6 s (110 irreducible k-points) to 10 s (676 irreducible k-points) on 4 vCPUs (AMD EPYC), summing to 22 s.", "Together these used 6.5 vCPU-minutes."]}}